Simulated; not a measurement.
{"molecule": "CI3", "what": "The cross section and rate for the ionisation of triiodomethyl radical by electrons, with its polarisability, in the gas", "formula": "CI3", "about": "Each species is calculated as one molecule in vacuum, in its lowest form found. Molecules are chosen to fill series, and some have never been made.", "series": ["The ions of MI3, in the gas", "The ions of CI2X, in the gas", "The ions of CX3, in the gas", "The ions of CH₃₋ₙIₙ, in the gas", "The ions of CF₃₋ₙIₙ, in the gas", "The ions of CCl₃₋ₙIₙ, in the gas", "The ions of CBr₃₋ₙIₙ, in the gas", "The ions of CIₙ, in the gas"], "method": {"structure": "The lowest form found of the neutral, a doublet, from starts that the learned potential OrbMol-v2 proposed. It was relaxed in ωB97X-D3(BJ), in PySCF.", "cross_section": "The binary-encounter-Bethe (BEB) model of Kim and Rudd (Phys. Rev. A 50, 3954), a formula with no fitted constant, on the binding and kinetic energies of Hartree–Fock orbitals from PySCF 2.15.1. Those are in def2-TZVP. The level with the largest share (87%) of the orbital that ωB97X-D3(BJ)'s ion lacks is moved to ωB97M-V's vertical ionisation energy, as is any that lies above that, and the others keep Hartree–Fock's energies, which are often too deep. The rates depend strongly on those levels, so they're rougher than the peak. It's the total over all the ions that a collision gives, but leaves out excitation followed by autoionisation. Orbitals of like energies are listed together. Atoms beyond Ne have that basis uncontracted, and SBKJC core potentials, after Huo and Kim (Chem. Phys. Lett. 319, 576). Ionisation from those cores is left out.", "on_G₀W₀'s_levels": "The same sum, on ωB97X-D3(BJ)'s orbitals in that basis, with their binding energies from PySCF's G₀W₀ (density-fitted, by analytic continuation), and with no level moved. Each estimates a band of the photoelectron spectrum, without spin–orbit coupling, though beyond about 20 eV a real band often breaks up into satellites. Levels that DFT puts deeper than 40 eV only keep DFT's energies, and are marked so. A level's make-up is Löwdin's, in the free atoms' orbitals. Each spin has levels of its own, which only roughly stand for the ion's multiplets.", "dipole_and_polarisability": "ωB97M-V without its VV10 term, in PySCF, with all electrons in x2c-TZVPPall and diffuse functions. The polarisability is the electronic part alone, from the dipole in small static fields."}, "checks_against_measurements": ["On 13 measured peak cross sections of main-group molecules (etchants, CO2 and halides of Si, Ga, Ge and Sn), BEB on Hartree–Fock's levels is off by a mean of 1.54 Å² (20.6%), and it misses the limits that were set beforehand (20% in values, 50% in their differences, and 85% of those with the right sign). Its mean signed error is -9.8%, and its largest is 3.71 Å². Its differences between related molecules are 38% off, and 10 of the 11 that are clearly not zero have the right sign. On those 13, BEB on G₀W₀'s levels is off by 22.7%, and misses the limits too. On 7 more (alcohols, oxides of nitrogen and C2H2), which are too few to judge, the two are off by 12.5% and 20.6%, or 16.1% and 19.5% with a rough value for SiMe4.", "The rates, and the cross sections away from the peak, aren't checked.", "On 240 measured photoelectron bands up to 20 eV, of 50 small closed-shell molecules with no metal (matched in order), G₀W₀ is off by a mean of 0.24 eV (1.6%) and at most 1.0 eV, which passes the limit of 3% that was set beforehand. On 58 measured first bands of closed shells, many with heavy atoms, G₀W₀ is off by a mean of 0.15 eV (1.3%) and at most 0.5 eV, which passes the limit of 3% that was set beforehand. Radicals' aren't checked.", "On 16 measured polarisabilities (of hydrides, halides, three metallocenes and OsO4), ωB97M-V is off by a mean of 0.31 Å³ (3.6%), which passes the limit of 6% that was set beforehand, as do its trends. It had no case like this one, so this counts as unchecked."], "vertical_ionisation_energy_eV": {"ωB97M-V": 7.54, "PBE0-D3(BJ)": 7.49, "r²SCAN-D4": 7.41, "B2GP-PLYP-D3(BJ)": 7.34, "CCSD(T)": 7.42}, "Hartree–Fock_orbitals_[binding_eV,kinetic_eV,electrons]": [[8.9, 23.3, 1, "moved to the ionisation energy"], [9.8, 15.0, 2], [10.3, 13.6, 2], [10.8, 14.4, 6], [12.1, 12.4, 1], [14.2, 18.3, 2], [14.6, 20.3, 2], [15.2, 24.2, 1], [18.7, 23.5, 1], [20.3, 23.1, 1], [25.0, 11.9, 4], [28.1, 17.3, 1], [29.5, 23.8, 1], [309.0, 436.3, 2]], "BEB_cross_section_Å²": {"8 eV": 0.0718, "10 eV": 0.43, "12 eV": 2.05, "15 eV": 5.13, "20 eV": 9.46, "30 eV": 14.2, "50 eV": 17.0, "70 eV": 16.8, "100 eV": 15.4, "200 eV": 11.2, "500 eV": 6.17, "1000 eV": 3.64}, "its_peak": {"eV": 56, "Å²": 17.1}, "BEB_rate_coefficient_for_Maxwellian_electrons_m³_per_s": {"kT = 2 eV": {"value": 1e-15, "with_the_methods'_highest_and_lowest_ionisation_energies": [1e-15, 1.1e-15]}, "kT = 3 eV": {"value": 6.8e-15, "with_the_methods'_highest_and_lowest_ionisation_energies": [6.8e-15, 7e-15]}, "kT = 5 eV": {"value": 3.6e-14, "with_the_methods'_highest_and_lowest_ionisation_energies": [3.6e-14, 3.7e-14]}, "kT = 10 eV": {"value": 1.5e-13, "with_the_methods'_highest_and_lowest_ionisation_energies": [1.5e-13, 1.5e-13]}}, "on_G₀W₀'s_levels": {"G₀W₀_levels_[binding_eV,kinetic_eV,electrons,make-up]": [[7.8, 26.6, 1, "59% I 5p, 39% C 2p"], [9.5, 15.2, 2, "100% I 5p"], [9.9, 13.8, 2, "100% I 5p"], [10.3, 14.6, 6, "99% I 5p"], [11.8, 13.8, 1, "71% I 5p, 28% C 2p"], [12.9, 20.2, 1, "57% C 2p, 41% I 5p"], [13.6, 19.7, 4, "55% I 5p, 34% C 2p"], [17.3, 25.2, 1, "41% I 5s, 32% I 5p"], [18.0, 25.5, 1, "48% I 5s, 26% I 5p"], [21.8, 12.1, 4, "80% I 5s"], [24.2, 18.3, 1, "56% I 5s, 34% C 2s"], [24.7, 20.8, 1, "49% I 5s, 40% C 2s"], [282.9, 435.8, 2, "100% C 1s", "DFT's"]], "BEB_cross_section_Å²": {"8 eV": 0.0235, "10 eV": 0.439, "12 eV": 2.51, "15 eV": 5.98, "20 eV": 10.6, "30 eV": 15.9, "50 eV": 18.7, "70 eV": 18.3, "100 eV": 16.7, "200 eV": 12.1, "500 eV": 6.62, "1000 eV": 3.9}, "its_peak": {"eV": 54, "Å²": 18.7}, "BEB_rate_coefficient_for_Maxwellian_electrons_m³_per_s": {"kT = 2 eV": 1.2e-15, "kT = 3 eV": 7.8e-15, "kT = 5 eV": 4.1e-14, "kT = 10 eV": 1.7e-13}, "agreement": "Its first level, at 7.82 eV, is 3% above ωB97M-V's vertical ionisation energy without its spin–orbit shift. Its peak is 10% above that on Hartree–Fock's levels, and its rate at kT = 3 eV is 14% above theirs."}, "in_ωB97M-V": {"dipole_moment_D": 0.11, "mean_polarisability_Å³": 17.4}, "atoms_in_ωB97X-D3(BJ)_Å": "C 0.000 0.000 0.000; I 1.414 0.975 1.096; I -1.410 1.074 -1.004; I 0.217 -1.988 -0.391", "run_times": ["ωB97X-D3(BJ) relaxations of a neutral species, with its vibrations, and its single points in four functionals and with spin–orbit coupling, and its ions at that structure, its Hartree–Fock orbitals and its dipole in small fields, in PySCF (4 atoms): 484 s on 8 vCPUs (AMD EPYC).", "ωB97X-D3(BJ) single points of a neutral and its cation, with the neutral's Hartree–Fock orbitals and G0W0 levels, in PySCF (4 atoms): 80 s on 4 vCPUs (AMD EPYC)."]}